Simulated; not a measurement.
{"formula": "Be2SiO4", "space_group": "R-3", "property": "the elastic constants, and the bulk, shear and Young's moduli", "method": {"name": "small strains, starting from the crystal as relaxed in r²SCAN+D4", "program": "our DFT code", "run_in": "r²SCAN+D4", "as_run": ["Our DFT code strained the relaxed crystal, in r²SCAN+D4."], "in_general": "The cell is strained slightly along each independent direction, its atoms are relaxed, and the elastic constants are read from the stresses, in the ground state's own method and magnetic order. The moduli are Hill's means for a dense polycrystal at 0 K. They say how a perfect crystal gives at first, and nothing of when it yields or breaks. Our DFT code, VASP or ABINIT gives the forces and stresses, and our own scripts fit the constants to them. Outside our DFT code they also relax the atoms, and they correct VASP's stress for its cutoff."}, "notes": ["Our DFT code strained the relaxed crystal, in r²SCAN+D4."], "values": {"bulk_modulus_in_GPa": 193, "shear_modulus_in_GPa": 105, "Young's_modulus_in_GPa": 266}, "structure": {"cell": {"a": 12.432, "c": 8.222}, "sites": [["Be", "18f", 0.0157, 0.21, 0.4156], ["Be", "18f", 0.0175, 0.2118, 0.0844], ["Si", "18f", 0.016, 0.2116, 0.7499], ["O", "18f", 0.0002, 0.6673, 0.5834], ["O", "18f", 0.0868, 0.2089, 0.5845], ["O", "18f", 0.0879, 0.2095, 0.2498], ["O", "18f", 0.0879, 0.2099, 0.9154]], "relaxed_in": "r²SCAN+D4", "starting_structure": "a measured one from the Crystallography Open Database"}, "notes_on_the_results": {"notes": ["Elastic constants in GPa (atoms relaxed under strains of about 1%, x along a and y in the plane of a and b): C₁₁ = 338, C₁₂ = 143, C₁₃ = 92.3, C₃₃ = 409, C₄₄ = 92.2, C₁₄ = 0.3, C₁₅ = 0.0.", "A polycrystal, by Hill's mean: bulk modulus 193 GPa, shear modulus 105 GPa, Young's modulus 266 GPa, Poisson's ratio 0.27.", "A scan of these strained cells with the program dftd4 found no sharp step in D4."]}, "run_times": {"this_calculation": ["Our DFT code, r²SCAN+D4 relaxation in a fixed cell for the elastic constants, 5 runs (42 atoms, 4×4×4 k-mesh): from 9 s (2 steps) to 22 s (4 steps) on 16 vCPUs (AMD EPYC), summing to 92 s.", "dftd4, D4 dispersion coefficients under strain (42 atoms): 2 s on 4 vCPUs (AMD EPYC).", "Together these used 25 vCPU-minutes."]}}